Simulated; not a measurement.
{"formula": "Sr2In4Ga3Al", "space_group": "P-4m2", "property": "Bader charges", "method": {"name": "r²SCAN, with Bader's analysis of the density", "program": "our DFT code", "known_error": "In our tests on over 100 crystals, our DFT code's and VASP's mean charges of an element differed by 0.01 e in the median, and by about 0.3 e at most, in perchlorates, where our DFT code's match a calculation with all the electrons."}, "notes": ["Sites are numbered by element in the order of the structure's list, and are given only where an element's atoms differ by 0.05 e or more.", "A Bader charge is not an oxidation state: in a salt it's usually smaller, and in an alloy it also counts how the atoms share the space.", "Our own script averages the atoms' charges, and gives any maximum of the density on a bond between two like atoms of a non-metal or metalloid to those atoms.", "Electrons between the atoms, as in an electride, count as an atom's unless the density has a maximum there."], "structure": {"cell": {"a": 4.677, "c": 11.463}, "sites": [["Sr", "2g", 0, 0.5, 0.252], ["In", "1a", 0, 0, 0], ["In", "1b", 0.5, 0.5, 0], ["In", "2g", 0, 0.5, 0.6326], ["Ga", "1c", 0.5, 0.5, 0.5], ["Ga", "2g", 0, 0.5, 0.8636], ["Al", "1d", 0, 0, 0.5]], "relaxed_in": "r²SCAN", "starting_structure": "a calculated one from the Alexandria database"}, "values": {"mean_charges_e": {"Sr": 1.4, "In": -0.43, "Ga": -0.5, "Al": 0.4}, "charges_of_unlike_sites_e": {"In1": -0.15, "In2": -0.15, "In3": -0.71, "Ga1": -0.36, "Ga2": -0.57}, "mean_basin_volumes_Å3": {"Sr": 21.2, "In": 28.6, "Ga": 24.7, "Al": 19.9}}, "ground_state": {"method": "r²SCAN", "program": "our DFT code", "energy_above_hull_meV_per_atom": 46, "magnetic_order": "none"}, "run_times": {"this_property": ["Our DFT code, r²SCAN single point with Bader charges (10 atoms, 384 k-points): 39 s on 4 vCPUs (AMD EPYC)."]}}